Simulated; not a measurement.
{"formula": "Cu3NbSe3S", "space_group": "R3m", "property": "infrared spectrum", "method": {"name": "r²SCAN, from the harmonic vibrations at Γ and the Born charges", "program": "dft", "known_error": "In our tests of r²SCAN on 200 measured infrared and Raman lines of 41 crystals, half of the frequencies were within 1.6% and nine in ten within 7%, soft ones worst, but no intensity was compared with a measurement."}, "notes": ["By symmetry, the optical modes are 5A1 + 7E, seen in both Raman and infrared spectra; and 2A2, seen in neither.", "Only a few kinds of bond are examined in naming a mode's motion, so it may also stretch others.", "The lines are at their harmonic, transverse frequencies. Stability away from Γ wasn't calculated. Intensities are areas, averaged over directions and for a mole of the formula as it's written. A relative one has the largest as 100, and is null where symmetry forbids the line. Brackets give the direction of the field that is absorbed. Only the main shares of the kinetic energy are given.", "The remaining notes are on the crystal's structure and ground state.", "r²SCAN puts Cu's and Ag's filled d levels too high, so such a compound's gap is typically 0.6 to 1.1 eV too narrow, and can close."], "caution": "Some of these results are doubtful; see the notes after them.", "structure": {"cell": {"a": 7.883, "c": 9.884}, "sites": [["Cu", "9b", 0.1635, 0.8365, 0], ["Nb", "3a", 0, 0, 0.1702], ["Se", "9b", 0.1693, 0.8307, 0.2502], ["S", "3a", 0, 0, 0.9359]], "relaxed_in": "r²SCAN", "starting_structure": "a calculated one from the Open Quantum Materials Database"}, "values": {"infrared_active_lines": 12, "strongest_line_cm-1": 322, "its_intensity_km_per_mol": 148, "total_intensity_km_per_mol": 313, "highest_polar_longitudinal_frequency_cm-1": 423, "lines": [{"frequency_cm-1": 78, "symmetry": "A2", "relative_intensity": null, "raman_active": false, "kinetic_energy": "Cu 62%, Se 38%"}, {"frequency_cm-1": 81, "symmetry": "E (⊥ c)", "relative_intensity": 0, "raman_active": true, "kinetic_energy": "Cu 72%, Se 23%"}, {"frequency_cm-1": 130, "symmetry": "E (⊥ c)", "relative_intensity": 0, "raman_active": true, "kinetic_energy": "Cu 71%, Nb 19%"}, {"frequency_cm-1": 136, "symmetry": "A1 (∥ c)", "relative_intensity": 0, "raman_active": true, "kinetic_energy": "Cu 72%, Nb 23%"}, {"frequency_cm-1": 150, "symmetry": "E (⊥ c)", "relative_intensity": 3, "raman_active": true, "kinetic_energy": "Se 60%, Cu 31%"}, {"frequency_cm-1": 159, "symmetry": "A1 (∥ c)", "relative_intensity": 0, "raman_active": true, "kinetic_energy": "Se 56%, Cu 17%, Nb 17%"}, {"frequency_cm-1": 163, "symmetry": "E (⊥ c)", "relative_intensity": 0, "raman_active": true, "kinetic_energy": "Se 74%, Cu 25%"}, {"frequency_cm-1": 166, "symmetry": "A2", "relative_intensity": null, "raman_active": false, "kinetic_energy": "Se 62%, Cu 38%"}, {"frequency_cm-1": 178, "symmetry": "A1 (∥ c)", "relative_intensity": 4, "raman_active": true, "kinetic_energy": "Cu 72%, Se 25%"}, {"frequency_cm-1": 179, "symmetry": "E (⊥ c)", "relative_intensity": 3, "raman_active": true, "kinetic_energy": "Se 50%, Cu 48%"}, {"frequency_cm-1": 260, "symmetry": "E (⊥ c)", "relative_intensity": 0, "raman_active": true, "kinetic_energy": "S 84%", "motion": "stretches Cu–S"}, {"frequency_cm-1": 265, "symmetry": "A1 (∥ c)", "relative_intensity": 4, "raman_active": true, "kinetic_energy": "Se 73%, Nb 15%"}, {"frequency_cm-1": 322, "symmetry": "E (⊥ c)", "relative_intensity": 100, "raman_active": true, "kinetic_energy": "Nb 56%, Se 37%"}, {"frequency_cm-1": 416, "symmetry": "A1 (∥ c)", "relative_intensity": 97, "raman_active": true, "kinetic_energy": "S 72%, Nb 26%", "motion": "stretches Nb–S"}]}, "ground_state": {"method": "r²SCAN", "program": "dft", "energy_above_hull_meV_per_atom": 0, "magnetic_order": "none"}, "notes_on_the_results": {"notes": ["The second strongest line, at 416 cm⁻¹, is 97% as strong as the strongest, so a small error could make them change places.", "The Born charges, as means over directions and each element's atoms, are 0.27 for Cu, 1.83 for Nb, −0.65 for Se and −0.71 for S. A line's dipole needn't follow from the mean Born charges, since their principal values run from −1.56 to −0.15 for Se and from −1.80 to −0.17 for S."]}, "run_times": {"this_property": ["r²SCAN DFPT Γ-point phonons, permittivity and Born charges with their ground state (8 atoms, 108 k-points, further k-points of its own for the field's response): 30 s on 16 vCPUs (AMD EPYC)."]}}